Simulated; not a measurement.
{"formula": "C8H18O4S4", "space_group": "C2/c", "property": "band gap", "method": {"name": "HSE06, without phonons or spin–orbit coupling, but for the values that name the coupling", "program": "dft", "known_error": "In our tests on crystals of molecules or rare-gas atoms, HSE06's gap was 2 to 4.6 eV narrower than our G₀W₀'s and 3.8 narrower than one measured band gap, though 0.3 above one edge of absorption."}, "notes": ["HSE06's band edges were sought on its k-mesh, at points where the ground state's bands lie at or near their edges, and where its own levels pointed to a narrower gap. So a place that symmetry doesn't fix is usually taken from those bands, and is only rough.", "Coordinates of k are in the reciprocal axes of the conventional cell."], "values": {"band_gap_eV": 5.21, "gap_type": "indirect", "valence_top_at": "zone-boundary point k = (0.5, 0.5, −0.5)", "conduction_bottom_at": "near k = (0.75, 0, −0.25)", "least_direct_gap_eV": 5.24, "least_direct_gap_at": "near k = (0, 0.56, 0)", "band_gap_with_spin_orbit_eV": 5.21}, "structure": {"cell": {"a": 12.172, "b": 5.571, "c": 19.795, "beta": 99.08}, "sites": [["C", "8f", 0.0904, 0.144, 0.0631], ["C", "8f", 0.1459, 0.332, 0.1127], ["C", "8f", 0.2046, 0.4766, 0.5759], ["C", "8f", 0.2244, 0.2211, 0.1718], ["H", "8f", 0.0369, 0.2261, 0.02], ["H", "8f", 0.043, 0.0149, 0.0884], ["H", "8f", 0.1561, 0.0453, 0.0434], ["H", "8f", 0.1501, 0.4056, 0.5313], ["H", "8f", 0.1847, 0.0735, 0.195], ["H", "8f", 0.2042, 0.3511, 0.8486], ["H", "8f", 0.2359, 0.3301, 0.6102], ["H", "8f", 0.2244, 0.064, 0.9413], ["H", "8f", 0.2552, 0.3529, 0.2108], ["O", "8f", 0.0502, 0.4374, 0.9072], ["O", "8f", 0.0876, 0.3277, 0.6959], ["S", "8f", 0.0368, 0.494, 0.1482], ["S", "8f", 0.0444, 0.228, 0.2971]], "relaxed_in": "r²SCAN+rVV10", "starting_structure": "a measured one from the Crystallography Open Database"}, "ground_state": {"method": "r²SCAN+rVV10", "program": "dft", "energy_above_hull_meV_per_atom": 127, "band_gap_eV": 4.25, "magnetic_order": "none"}, "notes_on_the_results": {"notes": ["Spin–orbit coupling doesn't change the gap in r²SCAN on this structure, and so is taken not to change HSE06's."]}, "run_times": {"this_property": ["HSE06 single point with band energies (68 atoms, 12 k-points, bands at 5 k-points): 30 s on 32 vCPUs (AMD EPYC).", "r²SCAN single point, 2 runs (68 atoms): 6 s (15 k-points) and 15 s (60 k-points) on 16 vCPUs (AMD EPYC).", "r²SCAN single point with band energies, 2 runs (68 atoms, 15 k-points): 17 s (bands at 37 k-points) and 18 s (bands at 55 k-points) on 16 vCPUs (AMD EPYC).", "r²SCAN+SOC single point with band energies (68 atoms, 15 k-points, with a search for the band edges over many further k-points): 54 s on 16 vCPUs (Intel Xeon).", "Together these used 45 vCPU-minutes.", "Of these, the runs added for a study of the band edges with spin–orbit coupling (methods run: r²SCAN, r²SCAN+SOC) used 29 vCPU-minutes.", "A calculation may also rest on runs that weren't added for it."]}}